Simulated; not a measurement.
{"formula": "GeAsS", "space_group": "Pnna", "property": "Seebeck coefficient against doping and temperature", "of": {"carriers": "electrons"}, "method": {"name": "Boltzmann equation at a constant relaxation time, on r²SCAN's bands with spin–orbit coupling and without rVV10", "program": "The DFT code and BoltzTraP2 26.3.1", "known_error": "In our only tests with gaps over 1 eV in r²SCAN, on three oxides and TiCoSb, whose gaps reach 2.2 eV, it fell short of all 14 measured coefficients, typically by a third. Our checks add no k-points between the lines that a note describes, so a value can occasionally be off by several times what they show, above all where many bands cross near an edge, as in a supercell."}, "notes": ["Each mass is that of one parabolic band with as many electrons and the same conductivity or Seebeck coefficient.", "The values without an axis are for grains of all orientations side by side.", "While one sign of carrier conducts, the coefficient depends on how the relaxation time changes with energy, and not on its length. The second set of values has scattering in proportion to the density of states, which in doped crystals missed measurements by more, nearly always falling short, and sometimes had the wrong sign.", "The highest power factor is sought among the dopings of 10¹⁷ to 10²¹ per cm³ that give the coefficient the carriers' own sign, and leave the Fermi level within 0.5 eV of the gap.", "Doping only moves the Fermi level in the static crystal's bands, which is crude at 10²¹ per cm³. Phonon drag and polarons are left out, and whether the crystal can be so doped or so heated isn't calculated.", "The remaining notes are on the crystal's structure and ground state.", "The gap in r²SCAN+rVV10 is typically 20 to 30% too narrow, by our tests."], "values": {"net_doping_per_cm3": [1e+18, 1e+19, 1e+20, 1e+21], "seebeck_coefficient_microvolt_per_K": {"300 K": [-537, -342, -170, -59], "600 K": [-653, -455, -264, -103], "900 K": [-707, -509, -313, -130]}, "seebeck_coefficient_with_scattering_by_density_of_states_microvolt_per_K": {"300 K": [-458, -262, -90, -21], "600 K": [-566, -369, -181, -54], "900 K": [-634, -436, -244, -87]}, "seebeck_coefficient_by_axis_microvolt_per_K": {"a": {"300 K": [-542, -347, -175, -67], "600 K": [-662, -464, -273, -110], "900 K": [-716, -518, -322, -138]}, "b": {"300 K": [-533, -338, -169, -59], "600 K": [-653, -456, -266, -105], "900 K": [-710, -512, -316, -134]}, "c": {"300 K": [-536, -340, -166, -51], "600 K": [-644, -446, -255, -92], "900 K": [-696, -498, -302, -118]}}, "conductivity_over_relaxation_time_1e18_per_ohm_m_s": {"300 K": [0.051, 0.51, 4.6, 31], "600 K": [0.038, 0.38, 3.7, 28], "900 K": [0.031, 0.31, 3.0, 24]}, "conductivity_over_relaxation_time_by_axis_1e18_per_ohm_m_s": {"a": {"300 K": [0.047, 0.47, 4.4, 32], "600 K": [0.038, 0.38, 3.6, 29], "900 K": [0.031, 0.31, 3.1, 26]}, "b": {"300 K": [0.052, 0.52, 4.6, 31], "600 K": [0.039, 0.39, 3.7, 28], "900 K": [0.031, 0.31, 3.0, 25]}, "c": {"300 K": [0.054, 0.54, 4.9, 29], "600 K": [0.039, 0.39, 3.7, 26], "900 K": [0.03, 0.3, 2.9, 22]}}, "fermi_level_above_the_conduction_band_bottom_eV": {"300 K": [-0.09, -0.03, 0.04, 0.18], "600 K": [-0.26, -0.14, -0.01, 0.16], "900 K": [-0.45, -0.27, -0.09, 0.13]}, "conductivity_mass_in_electron_masses": {"300 K": [0.55, 0.56, 0.61, 0.91], "600 K": [0.73, 0.74, 0.77, 1.0], "900 K": [0.92, 0.92, 0.94, 1.2]}, "seebeck_mass_in_electron_masses": {"300 K": [1.4, 1.4, 1.6, 2.0], "600 K": [1.7, 1.7, 1.8, 1.9], "900 K": [1.7, 1.7, 1.8, 1.7]}, "highest_power_factor_over_relaxation_time_1e10_W_per_m_K2_s": {"300 K": 15, "600 K": 34, "900 K": 45}, "doping_at_that_power_factor_per_cm3": {"300 K": 3e+20, "600 K": 4e+20, "900 K": 5e+20}, "seebeck_coefficient_at_that_power_factor_microvolt_per_K": {"300 K": -118, "600 K": -157, "900 K": -177}, "gap_of_these_bands_eV": 2.11}, "structure": {"cell": {"a": 4.981, "b": 10.004, "c": 11.635}, "sites": [["Ge", "4c", 0.25, 0, 0.2373], ["Ge", "4d", 0.6909, 0.25, 0.25], ["As", "8e", 0.0814, 0.5897, 0.8751], ["S", "8e", 0.0743, 0.651, 0.3811]], "relaxed_in": "r²SCAN+rVV10", "starting_structure": "a guess, made by putting other elements into another crystal's structure, and relaxing or resizing it with learned potentials"}, "ground_state": {"method": "r²SCAN+rVV10", "program": "dft", "energy_above_hull_meV_per_atom": 0, "magnetic_order": "none"}, "notes_on_the_results": {"notes": ["The bands have a gap of 2.11 eV, against a gap of 2.12 eV without spin–orbit coupling.", "Within 0.3 eV of their bottom, the conduction bands have minima at a point near k = (0.26, 0.36, 0.5) (4 valleys), at a point near k = (0.14, 0, 0) (2 valleys, 0.06 eV higher), at a point near k = (0.25, 0.5, 0.5) (2 valleys, 0.08 eV higher), at a point near k = (0.12, 0.11, 0) (2 valleys, 0.15 eV higher) and further off at other points. Here k is in the reciprocal axes of the conventional cell. Valleys with a barrier of under 15 meV between them count as one. Where two bands cross, the interpolation can make the crossing look like a valley.", "The sums count the calculated bands' states within 1.2 eV of the band edges, with BoltzTraP2's limit on the Fermi function's argument (fd._FD_XMAX) set to 60. For the second set, our script finds the mean squared velocity at each energy in bins of 0.005 meV, on up to eight randomly shifted k-meshes.", "BoltzTraP2 interpolated the bands from 406 k-points that symmetry leaves distinct, and misses further points near the edges by about 2 meV. The crystal's lattice planes lie up to 11.6 Å apart, so each k-point near a band edge was put on a line of 12 across the zone, at right angles to those planes. As a check, the sums were repeated with lines of half as many, and with a Fourier series that is smoother from one line to the next, each time with other random shifts. That changes the given tables of Seebeck coefficients and conductivities by 2% or less, with a coefficient's size taken as at least 86 μV/K and at most 500."]}, "run_times": {"this_property": ["r²SCAN single point (24 atoms, 16 k-points): 14 s on 4 vCPUs (AMD EPYC).", "r²SCAN single point (24 atoms, 72 k-points): 11 s on 16 vCPUs (AMD EPYC).", "r²SCAN single point with band energies, 3 runs (24 atoms, 16 k-points): from 9 s (bands at 20 k-points) to 19 s (bands at 53 k-points) on 16 vCPUs (AMD EPYC), summing to 42 s.", "r²SCAN single point with band energies (24 atoms, 16 k-points, bands at 10 k-points): 21 s on 4 vCPUs (AMD EPYC).", "r²SCAN+SOC single point with band energies, 4 runs (24 atoms, 16 k-points): from 19 s (bands at 5 k-points) to 2.1 min (bands at 125 k-points) on 16 vCPUs (AMD EPYC), summing to 4.1 min.", "r²SCAN+SOC single point with band energies, 2 runs (24 atoms, 16 k-points): 5.5 min (bands at 120 k-points) and 5.5 min (bands at 121 k-points) on 16 vCPUs (Intel Xeon).", "BoltzTraP2, band interpolation and Boltzmann transport, 3 runs (24 atoms, 24 bands): from 18 s (406 irreducible k-points) to 37 s (309 irreducible k-points) on 4 vCPUs (AMD EPYC), summing to 85 s.", "BoltzTraP2, band interpolation and search for valleys (24 atoms, 24 bands, 171 irreducible k-points): 5 s on 4 vCPUs (Intel Xeon).", "Together these used 4.4 vCPU-hours."]}}